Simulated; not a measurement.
{"formula": "AgI", "space_group": "F-43m", "property": "large polarons", "method": {"name": "r²SCAN+rVV10, by Fröhlich's model and Feynman's solution of it, from the band masses, the Born charges and the vibrations at Γ, with the response to a field in r²SCAN", "program": "dft", "known_error": "In our tests on six simple semiconductors and halides, the electrons' coupling lay within 20% of the value that follows from measurements in five (listed by Devreese, arXiv:cond-mat/0004497) and was half of it in CuCl (whose measured phonon we took from memory), and holes, edges of d or f bands and compounds of Pb, Bi or Po weren't tested."}, "notes": ["Spin–orbit coupling is left out. Where an edge is made of the levels of I, other than s levels, it can change that carrier's mass severalfold, and the other values change with the mass.", "Masses are in electron masses, at the polar phonons' energy from each band edge, and α is the Fröhlich coupling. The model leaves out short-range forces, which can trap a carrier whatever its α.", "The remaining notes are on the crystal's structure and ground state.", "A real form can lie above another if it is made at high pressure or temperature. DFT can also misrank two forms, as r²SCAN puts rutile above anatase, and hcp Co above bcc.", "r²SCAN+rVV10 puts Cu's and Ag's filled d levels too high, so such a compound's gap is typically 1 to 2 eV too narrow, and can close.", "With spin–orbit coupling a gap in r²SCAN+rVV10 is usually too narrow, so it needn't be nearer the real one than the gap without."], "structure": {"cell": {"a": 6.518}, "sites": [["Ag", "4a", 0, 0, 0], ["I", "4c", 0.25, 0.25, 0.25]], "relaxed_in": "r²SCAN+rVV10", "starting_structure": "a measured one from the Crystallography Open Database"}, "values": {"electron_frohlich_coupling": 0.731, "electron_polaron_binding_meV": 11, "electron_polaron_mass_m_e": 0.22, "hole_frohlich_coupling": 1.45, "hole_polaron_binding_meV": 22, "hole_polaron_mass_m_e": 1.1, "mean_longitudinal_polar_phonon_meV": 15}, "ground_state": {"method": "r²SCAN+rVV10", "program": "dft", "energy_above_hull_meV_per_atom": 22, "magnetic_order": "none"}, "notes_on_the_results": {"notes": ["ε∞ is 4.71 and ε₀ is 6.35, and 1/ε∞ − 1/ε₀, as a mean over directions, is 0.0547. The longitudinal polar modes that screen most lie at about 15 meV.", "Electrons, at Γ: the conductivity mass is 0.20, and α uses ⟨√m⟩² = 0.20. Summed over the polar modes, α is 0.73, and with a mean phonon of 15 meV the length √(ħ/2mω) is 36.2 Å. The polaron is bound by 11.0 meV, and its mass is 0.22.", "Holes, at Γ: the conductivity mass is 0.84, and α uses ⟨√m⟩² = 0.77, over 3 bands. Summed over the polar modes, α is 1.45, and with a mean phonon of 15 meV the length √(ħ/2mω) is 18.3 Å. The polaron is bound by 22.0 meV, and its mass is 1.1. By direction and band, the masses run from about 0.19 to 2.5 or more, so one mass stands for them only roughly.", "The remaining notes are on the crystal's structure and ground state.", "The crystal lies 22 meV per atom above another structure of this formula, one from the Materials Project in space group P6_3mc."]}, "run_times": {"this_property": ["r²SCAN+rVV10 finite-difference Γ-point phonons with their ground state (2 atoms, 6×6×6 k-mesh): 13 s on 4 vCPUs (AMD EPYC).", "r²SCAN DFPT permittivity and Born charges with their ground state (2 atoms, 6×6×6 k-mesh, 8×8×8 k-mesh for the density and further k-points of its own for the field's response): 17 s on 4 vCPUs (AMD EPYC).", "r²SCAN+rVV10 single point with band energies (2 atoms, 5×5×5 k-mesh, bands at 49 k-points): 5 s on 4 vCPUs (AMD EPYC).", "Together these used 2.3 vCPU-minutes."]}}